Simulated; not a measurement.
{"property": "capture of carriers at a defect's level", "host": "crystalline InGaZnO₄, with Ga and Zn ordered in rows", "formula": "InGaZnO4", "space_group": "P2/m", "defect": "Mg on a site of Zn next to a vacancy of In", "symbol": "Mg_Zn–v_In", "level": "(0/-1)", "lies_on": "site 2 of In's 2 kinds (6 O at a mean 2.19 Å in the crystal)", "method": "Every value is calculated by DFT, and not measured, in our plane-wave PAW DFT code. Each is under its method's name: the screened hybrid HSE06; DD-r²SCAN, which is r²SCAN with a share of 1/ε∞ = 0.247 of unscreened exact exchange; the middle-range hybrid HISS; or plain r²SCAN, whose gap is too narrow. The cell has 168 sites, on r²SCAN's lattice, with one mean-value k-point and smooth cutoffs centred on 510 eV (HSE06 and HISS) and 540 eV (DD-r²SCAN and r²SCAN). Each charge's start came from a search of many sites, shapes and spins in r²SCAN and HSE06, on an earlier build. HSE06 relaxed those starts. To find two states that a downhill path joins, one charge's structure is then given the other charge and relaxed. Each method relaxed both states at those spins, and followed each along the line through the minima, with closed shells kept unpolarised. Lower electronic states were searched for at both minima's structures, and not at the other points. The points take a looser SCF tolerance than the default, which moved a test's energy by under 0.2 meV. Where the carrier leaves its orbital on the defect, the difference of the two curves is extended as a straight line. Levels have Kumagai and Oba's correction (Phys. Rev. B 89, 195205), and count from that method's own band edges. The ions beyond the cell are added, as a second vibration that a point charge displaces, to the relaxation energies, Huang–Rhys factors, light, barriers and cross-sections. Cross-sections follow Alkauskas, Yan and Van de Walle (Phys. Rev. B 90, 075202), on each method's anharmonic curves. All take HSE06's electron–phonon coupling with the bands within 26 meV of the edge, uncorrected for the cell's charge, and a point charge's Sommerfeld factor at HSE06's harmonic mean mass. That analysis is by our own code. There is no spin–orbit coupling, dispersion term, vibrational entropy or narrowing of the gap by vibrations.", "lab_check": {"result": "This kind missed most of the marks that were set before it was compared with measurements. Only its levels passed. The figures are HSE06's, mostly for Si, Ge and GaN, and no gate oxide or silicon nitride was checked.", "levels": "Passed in HSE06 and DD-r²SCAN, and missed in the other two. 55 of 57 were found, and missed by 0.13 eV on average (10% of the gap), and by up to 0.67. DD-r²SCAN's missed by 0.13, HISS's by 0.18 and r²SCAN's by 0.28. Differences within a host missed by 0.14 eV, which is 90% of their mean size, though those over 0.2 eV had the right sign in 93% of pairs. The only three in oxides (Ga₂O₃ and ZnO) were all about 0.4 eV too shallow (34 to 71% of their depth). HSE06's gaps of GaN and AlN are 8% too narrow, and the other hybrids' 5 to 16% too wide. Oxides' gaps may be further off.", "relaxation_energies": "Missed. 20 were too large by 0.17 eV on average (53% of the measured mean), as an offset and not a factor, and the other hybrids' were larger still. In GaN about 0.07 eV of that comes from how the measured ones are defined. Changes within a host were good to 28%, and those over 0.1 eV had the right sign in 96% of pairs. Ten phonon energies were 37% too low, largely as they leave out the ions beyond the cell.", "light": "Missed. All 16 energies were too low, by 0.45 eV on average (17%; DD-r²SCAN's missed by 12% and HISS's by 11%) and by up to 1.3 in ZnO, though changes over 0.2 eV within a host all had the right sign. Ten widths in GaN were within 11% on average, but their order was unreliable.", "cross_sections": "Missed badly. 30 of 44 got a value. The 16 that release under three times their relaxation energy were off by a median factor of 10, and by up to 10⁵. The other 14 were off by a median factor of about 6,000, and by up to 10¹⁰ or more, nearly all too low, as were all 7 at attractive centres.", "barriers": "Missed. The cross-sections' own had a value for only 11, which missed by 0.02 eV on average, or as much as their size. Of the 16 classical barriers on the curves, 8 were under 0.1 eV, and the rest were 0.12 to 2.3 eV. So a high barrier or a small cross-section here doesn't show that the real capture is slow."}, "known_error": "A random sample, of 69 levels of 25 defects, was repeated in HSE06 in a cell about twice as large, at one k-point. In gaps over 2 eV the levels moved by 0.3% of the gap on average, the relaxation energies by 1.5% of their mean and the barriers by 5% of theirs. In narrower gaps those were 1.3%, 7% and 27%, the last mostly in a few cases. Cross-sections typically moved under twofold, but at worst by over 10⁵ (in Ge). By the later, fuller set of those repeats, about one in nine distances between the minima, and one in seven Huang–Rhys factors, moved by 10% or more. Searching 26 crossings in all coordinates changed their barriers by about 20% of their mean, and lowered 5 by over 0.1 eV. In a small cell, VASP's HSE06 repeated 172 sums of the two relaxation energies to 0.3% of their mean in the wider gaps, and to 0.5% in the narrower. In one more it ended in another electronic state, and was 55% higher. A barrier that rests on an extended curve is rough. Searching 61 defects again, with three times the random moves, found a lower state at 7 of their 183 stable charges (4%).", "definitions": "Q is the mass-weighted distance along the straight line from the higher charge's minimum (x = 0) to the lower's (x = 1). A charge's relaxation energy is its energy at the other's structure above its own minimum. Its phonon energy is from the cell's curvature along Q about that minimum, and its Huang–Rhys factor counts the phonons in its relaxation. A barrier on the curves is the least classical energy at which the two states meet, with the carrier at its band's edge. Tunnelling or a crossing off the line can make a real activation energy far lower, and a repulsive centre's field adds to it. Marcus's is (released − λ)²/4λ, for the mean relaxation energy λ, where the two are within twofold. A capture is inverted if it releases more than the final charge's relaxation energy. Light's energies are vertical ones, between the level and that band's edge. They're given where they lie in the gap and both charges keep the carrier on the defect, and don't show that it glows. A width is at half height, for a Gaussian. It takes one vibration along the line for all those in the cell, and so is narrower than they would give wherever soft and stiff ones both take part. A cross-section is for direct capture by many phonons alone, into one final structure, and is the coefficient over √(3kT/m), with the density-of-states mass. It leaves out capture through excited or hydrogen-like states, other vibrations, Auger capture and light, so a real one can be far larger. The carrier is taken to be in its band, though many oxides trap holes by themselves. A host's atom between the sites, with an empty site beside it, has sometimes just swung aside by about 1 Å, with its bonds whole. A small v is a vacancy.", "notes_with_values_in_HSE06_unless_they_name_another_method": ["Some of these results are doubtful; see the notes after them."], "band_gap_eV": {"HSE06": 3.02, "DD-r²SCAN": 4.08, "HISS": 4.04, "r²SCAN": 1.79}, "level_above_valence_band_eV": {"HSE06": 0.26, "DD-r²SCAN": 0.74, "HISS": 0.59}, "distance_between_the_minima_u½Å": {"HSE06": 2.37, "DD-r²SCAN": 3.27, "HISS": 3.72}, "longest_move_of_an_atom_Å": {"HSE06": 0.17, "DD-r²SCAN": 0.25, "HISS": 0.24}, "part_of_each_relaxation_energy_from_ions_beyond_the_cell_eV": 0.26, "states": [{"charge": 0, "net_spin_μB": 1, "structure_in_HSE06": "One Mg lies on a 5-fold site of Zn, with 5 O at 1.97 to 2.11 Å. A 6-fold site of In is empty, 3.71 Å from the Mg.", "relaxation_is_a_rough_one_from_an_extended_curve_in": "HSE06, DD-r²SCAN and HISS", "relaxation_energy_eV": {"HSE06": 0.45, "DD-r²SCAN": 0.68, "HISS": 0.97}, "phonon_energy_meV": {"HSE06": 21, "DD-r²SCAN": 20, "HISS": 21}, "Huang_Rhys_factor": {"HSE06": 13.0, "DD-r²SCAN": 25.0, "HISS": 38.0}}, {"charge": -1, "net_spin_μB": 2, "structure_in_HSE06": "One Mg lies on a 5-fold site of Zn, with 5 O at 1.96 to 2.11 Å. A 6-fold site of In is empty, 3.72 Å from the Mg.", "relaxation_energy_eV": {"HSE06": 0.71, "DD-r²SCAN": 1.03, "HISS": 1.25}, "phonon_energy_meV": {"HSE06": 27, "DD-r²SCAN": 26, "HISS": 26}, "Huang_Rhys_factor": {"HSE06": 21.0, "DD-r²SCAN": 33.0, "HISS": 41.0}}], "electron_capture": {"reaction": "Mg_Zn–v_In(0) + e⁻ → Mg_Zn–v_In(-1)", "centre": "neutral", "energy_released_eV": {"HSE06": 2.76, "DD-r²SCAN": 3.34, "HISS": 3.45}, "barrier_rests_on_an_extended_curve_in": "HSE06, DD-r²SCAN and HISS", "Marcus's_barrier_eV": {"HSE06": 2.04, "DD-r²SCAN": 1.81, "HISS": 1.24}, "emitted_light_eV": {"HSE06": 2.05, "DD-r²SCAN": 2.31, "HISS": 2.2}, "its_width_at_0_K_eV": {"HSE06": 0.42, "DD-r²SCAN": 0.47, "HISS": 0.5}, "doubts_on_the_cross_section": "In HSE06 the capture releases over three times its relaxation energy, where one vibration gives far too little, and other routes usually take over.", "direct_multiphonon_cross_section_at_300_K_cm²": {"HSE06": "under 1e-24", "DD-r²SCAN": "under 1e-24", "HISS": "under 1e-24"}, "in_HSE06": {"coupling_eV_per_u½Å": 0.0039, "coupling_taken_at": "Mg_Zn–v_In(0)", "Sommerfeld_factor_at_300_K": 1.0}}, "hole_capture": {"reaction": "Mg_Zn–v_In(-1) + h⁺ → Mg_Zn–v_In(0)", "centre": "attractive", "energy_released_eV": {"HSE06": 0.26, "DD-r²SCAN": 0.74, "HISS": 0.59}, "barrier_rests_on_an_extended_curve_in": "HSE06, DD-r²SCAN and HISS", "barrier_on_the_curves_eV": {"HSE06": 0.03, "DD-r²SCAN": 0.0, "HISS": 0.04}, "Marcus's_barrier_eV": {"HSE06": 0.05, "DD-r²SCAN": 0.0, "HISS": 0.06}, "absorbed_light_that_frees_the_carrier_eV": {"HSE06": 0.97, "DD-r²SCAN": 1.77, "HISS": 1.84}, "doubts_on_the_cross_section": "A value over 2.1e-14 cm² passes what s-wave scattering allows at 300 K, so it only shows that the capture is very fast.", "direct_multiphonon_cross_section_at_300_K_cm²": {"HSE06": 2.2e-13, "DD-r²SCAN": 8.2e-13, "HISS": 1.6e-13}, "its_range_among_the_hybrids_in_decades": 0.7, "in_HSE06": {"coupling_eV_per_u½Å": 0.03, "coupling_taken_at": "Mg_Zn–v_In(0)", "Sommerfeld_factor_at_300_K": 18.0, "coefficient_at_300_K_cm³_per_s": 1.8e-06, "cross_section_cm²": {"150 K": 4.5e-13, "450 K": 1.5e-13}, "its_activation_energy_near_300_K_eV": -0.03}}, "agreement_between_methods": {"the_level_lies": {"in the gap's lower half": "HSE06, DD-r²SCAN and HISS"}, "the_lower_barrier_on_the_curves_is": {"the hole's": "HSE06, DD-r²SCAN and HISS"}, "the_electron's_capture_is": {"inverted": "HSE06, DD-r²SCAN and HISS"}, "the_hole's_capture_is": {"not inverted": "HSE06 and HISS", "inverted": "DD-r²SCAN"}, "range_of_λ_among_the_hybrids_as_percent_of_its_mean": 62}, "atoms_in_HSE06": {"orbital_that_takes_the_carrier": "By Löwdin's projections at x = 0.5 and one k-point, which can make like atoms differ, it has 27% on O11 (mostly p), 10% on O14 (mostly p), 8% on O9 (mostly p), 7% on O12 (mostly p), 6% on Zn1 (mostly d) and 5% on O15 (mostly p), and 27% on the half of the atoms that is furthest from the defect.", "bonds_and_near_distances_that_change_most_Å_from_0_to_-1": ["Ga1–O14 2.444 → 2.185", "O11–O14 2.86 → 3.05", "Zn1–O15 2.191 → 2.376", "O11–In2 2.243 → 2.167", "In1–O11 2.243 → 2.171", "O9–O10 3.691 → 3.619", "O11–In3 2.223 → 2.152", "Ga2–O13 2.220 → 2.160", "O8–O10 4.872 → 4.818", "O9–O6 3.074 → 3.118"], "shortest_distances_between_a_vacancy's_neighbours_Å": ["O–O 3.07 → 3.12 (2.86 in the perfect crystal)", "O–O 3.12 → 3.11 (2.86 in the perfect crystal)", "O–O 3.15 → 3.15 (2.86 in the perfect crystal)", "O–O 3.15 → 3.16 (2.86 in the perfect crystal)", "O–O 3.17 → 3.20 (2.95 in the perfect crystal)", "O–O 3.22 → 3.20 (2.95 in the perfect crystal)"], "columns": "atom | place at x = 0, in Å from the defect's middle | move to x = 1, in Å | moments at x = 0 and 1, in μB | Bader charges likewise", "nearest_atoms": ["Mg1 | 0.81 0.47 1.60 | 0.01 0.00 0.01 | 0.01 0.01 | 1.74 1.74", "O1 | 0.91 2.42 1.81 | 0.00 0.00 0.00 | 0.01 0.01 | -1.41 -1.42", "O2 | 2.55 -0.43 1.81 | 0.01 0.01 0.00 | 0.01 0.01 | -1.41 -1.42", "O3 | -0.90 -0.51 1.61 | 0.02 -0.01 0.05 | 0.00 0.01 | -1.41 -1.42", "O4 | 1.01 0.59 -0.42 | 0.00 -0.01 0.00 | 0.88 0.88 | -0.79 -0.79", "O5 | 0.91 0.53 3.70 | 0.01 0.01 0.01 | 0.00 0.00 | -1.39 -1.40", "O6 | -2.61 -1.53 -2.73 | -0.01 0.01 -0.01 | 0.87 0.87 | -0.73 -0.73", "O7 | 1.02 -1.49 -2.79 | 0.00 -0.01 0.00 | 0.01 0.01 | -1.31 -1.31", "O8 | -0.79 1.64 -2.78 | 0.00 -0.01 0.00 | 0.01 0.01 | -1.31 -1.31", "O9 | -2.69 0.57 -0.48 | 0.04 -0.01 0.07 | -0.09 0.01 | -1.25 -1.31", "O10 | -0.83 -2.61 -0.40 | -0.02 0.04 -0.02 | 0.01 0.01 | -1.31 -1.31", "In1 | -2.39 2.34 -1.60 | -0.03 -0.04 0.00 | 0.00 0.00 | 1.99 1.99", "In2 | -4.15 -0.49 -1.52 | 0.02 0.06 0.01 | 0.01 0.01 | 1.98 1.98", "O11 | -4.12 1.42 -2.68 | 0.00 0.00 0.07 | -0.40 0.00 | -1.07 -1.31", "O12 | -2.44 2.40 -4.89 | 0.01 0.01 -0.02 | -0.05 0.00 | -1.31 -1.34", "O13 | -4.17 -0.52 -4.96 | -0.01 0.00 -0.04 | -0.01 0.01 | -1.32 -1.33", "Zn1 | -4.12 1.42 -4.68 | 0.00 0.00 0.10 | -0.08 0.00 | 1.41 1.35", "Ga1 | -5.81 2.37 -7.25 | -0.01 -0.01 0.09 | 0.00 0.00 | 1.97 1.98", "In3 | -5.81 2.39 -1.61 | 0.04 -0.02 0.00 | 0.00 0.00 | 1.98 1.97", "O14 | -5.82 2.32 -4.81 | -0.02 0.00 -0.17 | -0.15 0.00 | -1.25 -1.34", "Ga2 | -4.17 -0.51 -7.18 | 0.00 0.01 0.02 | 0.00 0.00 | 1.98 1.99", "O15 | -4.23 1.38 -6.87 | 0.01 -0.01 -0.09 | -0.04 0.00 | -1.32 -1.34"]}, "curves_in_HSE06": {"columns": "x | Q in u½Å | the cell's energy in eV above its own minimum, of Mg_Zn–v_In(0) | of Mg_Zn–v_In(-1). Brackets mark a point that the curve leaves out, as one charge's electrons are changing their state there or before it, and a dash one that wasn't obtained.", "points": ["-2.49 | -5.90 | 2.644 | (4.516)", "-1.90 | -4.52 | 1.430 | (3.279)", "-1.31 | -3.11 | 0.626 | 2.344", "-0.73 | -1.74 | 0.180 | 1.326", "0.00 | 0.00 | 0.000 | 0.454", "0.25 | 0.59 | 0.018 | 0.259", "0.75 | 1.78 | 0.115 | 0.030", "1.00 | 2.37 | (0.144) | 0.000", "1.54 | 3.66 | (0.289) | 0.155", "2.05 | 4.87 | (0.729) | 0.634", "2.52 | 5.97 | – | 1.448", "2.95 | 6.99 | – | 2.667"]}, "host_crystal": {"primitive_cell_Å": ["6.6346 0.0248 0.0275", "-1.6479 2.8543 0.0000", "1.6985 0.9806 8.6074"], "supercell_matrix": [[-2, -3, 1], [0, 3, -1], [-1, -3, -1]], "nearest_image_Å": 13.2, "means_over_directions_in_r²SCAN": {"optical_permittivity": 4.05, "static_permittivity": 11.9, "mean_longitudinal_optical_phonon_meV": 70}, "masses_of_one_band_and_valley_in_HSE06": {"electron": {"density_of_states": 0.25, "harmonic_mean": 0.25}, "hole": {"density_of_states": 2.1, "harmonic_mean": 1.7}}}, "notes_on_the_results": {"notes_with_values_in_HSE06_unless_they_name_another_method": ["This Mg_Zn–v_In(0) lies 0.99 eV above the lowest that was found at that charge, which lies on site 1 of In's 2 kinds (6 O at a mean 2.19 Å in the crystal). The level between the two charges' lowest states, which needs a change of site, is at 1.25 eV from the valence band's edge.", "The search for starts, in HSE06 or r²SCAN, met a state a little under its own lowest Mg_Zn–v_In(0), at this charge or another, in which the host had rearranged further or another defect had formed. That state wasn't taken as a start.", "Mg_Zn–v_In(0) has opposed moments, and may be a broken-symmetry stand-in for its true spin state.", "The search for starts, in HSE06 or r²SCAN, met a state well under its own lowest Mg_Zn–v_In(-1), at this charge or another, in which the host had rearranged further or another defect had formed. That state wasn't taken as a start.", "In the search for starts this pair at 0 lay above its separated parts at every Fermi level, so there it isn't bound, and would last only while they can't move.", "In HSE06 part of the carrier's orbital lies far from the defect's middle, so its values may depend on the cell's size.", "In r²SCAN a carrier spread over the cell on relaxing, so there are no values."]}, "run_times": ["HSE06 relaxation and search for lower electronic states in our DFT code, 4 runs (167 atoms): 33 to 89 s each on one H100.", "HSE06 in our DFT code: both charges' relaxations, the points of both curves, and the searches for lower electronic states (167 atoms): 342 s on one H100.", "HSE06 relaxation of the perfect supercell, and band edges in the primitive cell, in our DFT code (168 atoms): 20 s on one H200.", "HSE06 electron–phonon couplings with the band edges in our DFT code (167 atoms): 124 s on one H100.", "DD-r²SCAN in our DFT code: both charges' relaxations, the points of both curves, and the searches for lower electronic states (167 atoms): 453 s on one H100.", "DD-r²SCAN relaxation of the perfect supercell, and band edges in the primitive cell, in our DFT code (168 atoms): 27 s on one H200.", "HISS in our DFT code: both charges' relaxations, the points of both curves, and the searches for lower electronic states (167 atoms): 454 s on one H100.", "HISS relaxation of the perfect supercell, and band edges in the primitive cell, in our DFT code (168 atoms): 41 s on one H200.", "r²SCAN in our DFT code: both charges' relaxations, the points of both curves, and the searches for lower electronic states (167 atoms): 1,298 s on 32 vCPUs (AMD EPYC 9755).", "r²SCAN relaxation of the perfect supercell, and band edges in the primitive cell, in our DFT code (168 atoms): 18 s on 32 vCPUs (AMD EPYC)."]}